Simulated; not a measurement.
{"formula": "LiCoTiSe3", "space_group": "P2_1/m", "property": "orbital make-up of the electronic states", "method": {"name": "r²SCAN, with Löwdin's projections of the states", "program": "our DFT code", "known_error": "In our tests on 61 crystals, our DFT code and VASP agreed within 0.05 eV on a centre and 1 point on a share nine times in ten, but another choice of orbitals often changes a share by 10 to 60% of itself, and typically moves a centre by 0.1 eV, or by 0.3 for an early metal's d and 0.7 for a metal's p."}, "notes": ["Our DFT code projects the states on free atoms' orbitals, made orthogonal by Löwdin's method, and our own script averages over energy, so counts and shares are approximate.", "A shell's centre is the mean energy of the middle 80% of its filled states, over all its element's atoms, and its marks are the means around their 10% and 90% points. Its count includes its share of the bonds, so a formally empty shell has one too.", "Energies are from the valence-band top, and states are counted down to −12 eV, or −17 for Ti 3d and Se 4p. A shell may have gaps between its marks, so its centre is a mean and needn't be a level. Weight in a distant band can pull a mark far out, and the centre too.", "The shares of the highest filled and the lowest empty state are means over any states that are degenerate with them. Those within 0.3 eV can differ, since a flatter band nearby can outweigh that state.", "The rest of the states lies in shells that aren't named, such as most elements' outer s, or in no orbital, as between the atoms. Most metals' empty p shells aren't projected on, so their neighbours' counts and shares take in part of that weight.", "These states are calculated without spin–orbit coupling, which would split Se 4p.", "The remaining notes are on the crystal's structure and ground state.", "r²SCAN's large moments can open a gap in a chalcogenide or pnictide of Fe, Co or Ni that is really a metal, as FeSe is, though a real gap may also be over twice as wide.", "r²SCAN can choose the wrong magnetic order, or give one to a crystal that really has none.", "r²SCAN puts the magnetic metals Cr, Fe and Co too low in energy beside many of their compounds, so this crystal's energy above the hull may be too high."], "caution": "The crystal's structure or ground state is in some doubt; see the notes after the results.", "values": {"filled_shells": {"Co 3d": {"electrons_per_atom": 7.6, "centre_eV": -2.56, "lower_mark_eV": -4.6, "upper_mark_eV": -0.8}, "Ti 3d": {"electrons_per_atom": 2.7, "centre_eV": -2.74, "lower_mark_eV": -6.8, "upper_mark_eV": -0.6}, "Se 4p": {"electrons_per_atom": 4.8, "centre_eV": -3.46, "lower_mark_eV": -5.3, "upper_mark_eV": -1.4}}, "shares_within_0.3_eV_of_the_valence_band_top_percent": {"Se 4p": 33, "Ti 3d": 32, "Co 3d": 31, "the rest": 4}, "shares_within_0.3_eV_of_the_conduction_band_bottom_percent": {"Ti 3d": 63, "Co 3d": 19, "Se 4p": 13, "the rest": 5}, "shares_of_the_highest_filled_state_percent": {"Se 4p": 37, "Co 3d": 32, "Ti 3d": 27, "the rest": 4}, "shares_of_the_lowest_empty_state_percent": {"Ti 3d": 50, "Co 3d": 25, "Se 4p": 18, "the rest": 6}}, "structure": {"cell": {"a": 7.515, "b": 3.65, "c": 9.734, "beta": 110.46}, "sites": [["Li", "2e", 0.2083, 0.25, 0.1539], ["Co", "2e", 0.0729, 0.25, 0.6075], ["Ti", "2e", 0.7015, 0.25, 0.1722], ["Se", "2e", 0.063, 0.25, 0.847], ["Se", "2e", 0.562, 0.25, 0.8749], ["Se", "2e", 0.7456, 0.25, 0.4387]], "relaxed_in": "r²SCAN", "starting_structure": "a calculated one from the Alexandria database"}, "ground_state": {"method": "r²SCAN", "program": "our DFT code", "energy_above_hull_meV_per_atom": 35, "magnetic_order": "antiferromagnetic"}, "notes_on_the_results": {"notes": ["The remaining notes are on the crystal's structure and ground state.", "The crystal's relaxation moved far from the starting structure."]}, "run_times": {"this_property": ["Our DFT code, r²SCAN single point with density of states (24 atoms, 96 k-points, 360-point k-mesh for the density of states, spin-polarised): 2.8 min on 16 vCPUs (Intel Xeon)."]}}